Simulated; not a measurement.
{"formula": "TlCuZrS3", "space_group": "Cmcm", "property": "effective masses", "method": {"name": "r²SCAN without spin–orbit coupling or phonons, as the bare bands' conductivity masses, averaged over each edge's carriers at 300 K", "program": "The DFT code and BoltzTraP2 26.3.1"}, "notes": ["A carrier's mass is the harmonic mean over directions.", "The distance to the next band is the least at one k-point, among the states within 0.1 eV of the edge.", "Values are capped at 50 mₑ. A heavier mass is only rough, and the interpolation's noise can make it far too light.", "Coordinates of k are in the reciprocal axes of the conventional cell.", "The remaining notes are on the crystal's structure and ground state.", "r²SCAN puts Cu's and Ag's filled d levels too high, so such a compound's gap is typically 0.6 to 1.1 eV too narrow, and can close."], "caution": "Some of these results are doubtful; see the notes after them.", "structure": {"cell": {"a": 3.732, "b": 14.228, "c": 9.809}, "sites": [["Tl", "4c", 0, 0.2567, 0.25], ["Cu", "4c", 0, 0.5375, 0.25], ["Zr", "4a", 0, 0, 0], ["S", "4c", 0, 0.9394, 0.25], ["S", "8f", 0, 0.3787, 0.5519]], "relaxed_in": "r²SCAN", "starting_structure": "a calculated one from the Materials Project"}, "values": {"electron_mass_mₑ": 0.84, "electron_masses_by_direction_mₑ": {"along a": 0.33, "along c": 2.6, "along b": 5.0}, "electron_density_of_states_mass_mₑ": 1.4, "effective_density_of_conduction_states_at_300_K_per_cm3": 4.1e+19, "conduction_bottom_at": "Γ", "distance_to_the_next_conduction_band_eV": 0.0, "hole_mass_mₑ": 0.74, "hole_masses_by_direction_mₑ": {"along a": 0.34, "along c": 0.9, "along b": "over 50"}, "hole_density_of_states_mass_mₑ": 1.8, "effective_density_of_valence_states_at_300_K_per_cm3": 6e+19, "valence_top_at": "zone-boundary point k = (0, 1, 0)", "distance_to_the_next_valence_band_eV": 0.17}, "ground_state": {"method": "r²SCAN", "program": "dft", "energy_above_hull_meV_per_atom": 0, "magnetic_order": "none"}, "notes_on_the_results": {"notes": ["Holes, whose edge lies at the zone-boundary point k = (0, 1, 0): 0.34 mₑ along a, 0.90 along c and 140 along b, with a harmonic mean of 0.74. Their density-of-states mass, with all bands and valleys, is 1.78 mₑ. At the edge's own wavevector, the next band lies 0.28 eV lower. Among the states within 0.1 eV of the edge, that vertical distance falls to about 0.17 eV.", "The gap of these bands, 0.89 eV, is well under HSE06's with spin–orbit coupling, 1.54, so their edges may be other states than the real ones, or have other shapes."], "on_the_method": {"known_error": "These bands' gap is far from HSE06's, which our tests don't cover, and a light band's mass can then be off by a factor of two or more."}}, "run_times": {"this_property": ["r²SCAN single point with band energies, 6 runs (12 atoms, 120 k-points): from 11 s (bands at 54 k-points) to 17 s (bands at 320 k-points) on 16 vCPUs (AMD EPYC), summing to 85 s.", "BoltzTraP2, band interpolation and Boltzmann transport (12 atoms, 6 bands, 687 irreducible k-points): 20 s on 4 vCPUs (Intel Xeon).", "Together these used 24 vCPU-minutes."]}}